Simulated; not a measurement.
{"formula": "C6H6NO5P", "space_group": "Fdd2", "property": "relaxed structure and formation energy", "method": {"name": "r²SCAN+rVV10", "program": "dft", "known_error": "On molecular and organic crystals with hydrogen in our tests, none with a Hubbard U, it put 14 formation energies 0.1 eV per atom below their measured enthalpies, and made volumes 5% too small, on average. Its competing phases and elements may have used any of our builds. Put on one zero, their energies agreed within 0.13 meV per atom in nine of ten, but about one magnetic run in fifty ended in another state."}, "notes": ["The hull is built from a list of measured and predicted phases of these elements, in the same method. Most of those were relaxed by a learned potential and then loosely by DFT, which in a few left the potential's cell as it was.", "The formation energy leaves out zero-point energy, which matters with so much hydrogen, and in our tests those of compounds rich in N–H bonds lay 0.06 to 0.19 eV per atom below their measured enthalpies.", "The cohesive energy is relative to free atoms, and not to free molecules.", "An organic compound can lie far above the hull and still keep, since its bonds change only over high barriers.", "The groups are judged by their atoms' distances, and leave out bonds to metals.", "A label such as C1 counts that element's sites, in the structure's order.", "The formation energy is relative to graphite, H₂ molecules, black P (measured enthalpies usually start from red P or else from white P, which lies higher), O₂ molecules and N₂ molecules.", "Our list of phases has no other structure of this formula, so none was compared.", "In a crystal of molecules, the gap in r²SCAN+rVV10 was typically 35 to 45% narrower than by G₀W₀ in our tests."], "structure": {"cell": {"a": 19.426, "b": 28.928, "c": 5.133}, "sites": [["C", "16b", 0.0037, 0.0899, 0], ["C", "16b", 0.0529, 0.0831, 0.2202], ["C", "16b", 0.0723, 0.121, 0.3674], ["C", "16b", 0.0798, 0.0398, 0.2828], ["C", "16b", 0.1067, 0.3242, 0.8795], ["C", "16b", 0.1255, 0.0349, 0.4903], ["H", "16b", 0.0359, 0.2487, 0.1741], ["H", "16b", 0.045, 0.4444, 0.233], ["H", "16b", 0.0544, 0.1559, 0.3313], ["H", "16b", 0.0648, 0.0099, 0.1692], ["H", "16b", 0.0713, 0.3242, 1.0433], ["H", "16b", 0.1195, 0.3957, 0.9181], ["P", "16b", 0.0908, 0.2283, 0.8266], ["O", "16b", 0.0085, 0.4488, 0.3746], ["O", "16b", 0.0208, 0.3725, 0.4465], ["O", "16b", 0.0261, 0.2196, 0.6769], ["O", "16b", 0.0797, 0.2308, 0.129], ["O", "16b", 0.1008, 0.4444, 0.027], ["N", "16b", 0.1161, 0.1153, 0.5654]], "relaxed_in": "r²SCAN+rVV10", "before_relaxation": {"source": "a measured one from the Crystallography Open Database", "space_group": "Fdd2", "cell": {"a": 19.948, "b": 28.534, "c": 5.304}, "sites": [["C", "16b", 0.0036, 0.0914, 0], ["C", "16b", 0.0526, 0.0848, 0.2141], ["C", "16b", 0.072, 0.1235, 0.3548], ["C", "16b", 0.079, 0.0415, 0.2784], ["C", "16b", 0.1095, 0.3269, 0.8642], ["C", "16b", 0.1233, 0.037, 0.4809], ["H", "16b", 0.0354, 0.2415, 0.143], ["H", "16b", 0.042, 0.4458, 0.274], ["H", "16b", 0.0555, 0.1531, 0.3145], ["H", "16b", 0.067, 0.0151, 0.1857], ["H", "16b", 0.0799, 0.3249, 0.9992], ["H", "16b", 0.1203, 0.3975, 0.885], ["P", "16b", 0.0921, 0.2304, 0.8196], ["O", "16b", 0.0107, 0.4479, 0.3871], ["O", "16b", 0.0184, 0.371, 0.4429], ["O", "16b", 0.0317, 0.221, 0.6608], ["O", "16b", 0.0769, 0.235, 0.1081], ["O", "16b", 0.1012, 0.4455, 0.0374], ["N", "16b", 0.1143, 0.1184, 0.5483]]}}, "values": {"formation_energy_eV_per_atom": -0.73, "energy_above_hull_meV_per_atom": 198, "cohesive_energy_eV_per_atom": 5.09, "band_gap_eV": 3.55, "gap_is_direct": true, "least_direct_gap_eV": 3.55, "density_g_per_cm3": 1.87, "volume_Å3_per_atom": 9.49, "magnetic_order": "none", "covalent_groups_of_non_metals_per_formula_unit": {"C6H6NO5P": 1}, "dimensions_of_bonding": 0, "is_polar": true, "nearest_neighbours_Å": {"H–O": 1.02, "H–N": 1.06, "C–H": 1.08, "C–O": 1.22, "C–C": 1.38, "P–O": 1.49}, "neighbours": {"C1": "2 O at 1.22 and 1.31 Å (126° apart) and 1 C at 1.49 Å", "C2": "3 C (1 at 1.38, 1 at 1.39 and 1 at 1.49 Å)", "C3 and C5": "1 H at 1.08 to 1.09 Å, 1 N at 1.34 Å and 1 C at 1.38 to 1.39 Å (N–C–C 119 to 120°)", "C4": "1 H at 1.08 Å and 2 C at 1.39 Å (C–C–C 120°)", "C6": "2 C at 1.39 Å (118° apart) and 1 P at 1.82 Å", "H1 and H2": "1 O at 1.02 Å, facing 1 O at 1.51 Å (O–H···O 166 to 173°)", "H3, H4 and H5": "1 C at 1.08 to 1.09 Å", "H6": "1 N at 1.06 Å, facing 1 O at 1.56 Å (N–H···O 171°)", "P": "3 O (1 at 1.49, 1 at 1.52 and 1 at 1.57 Å) and 1 C at 1.82 Å", "O1": "1 H at 1.02 Å and 1 C at 1.31 Å", "O2": "1 C at 1.22 Å", "O3": "1 P at 1.49 Å", "O4": "1 H at 1.02 Å and 1 P at 1.57 Å", "O5": "1 H at 1.51 Å (bonded to another atom) and 1 P at 1.52 Å", "N": "1 H at 1.06 Å and 2 C at 1.34 Å (C–N–C 123°)"}, "lowest_mixture_of_other_formulas": [{"formula": "NH4H2PO4", "space_group": "Fdd2", "share_of_atoms": 0.632, "formation_energy_eV_per_atom": -1.296, "structure_is_from": "the Materials Project"}, {"formula": "C", "share_of_atoms": 0.289}, {"formula": "CO2", "space_group": "Pa-3", "share_of_atoms": 0.079, "formation_energy_eV_per_atom": -1.384, "structure_is_from": "the Materials Project"}], "energy_above_that_mixture_meV_per_atom": 198}, "measured": ["Measured at 295 K: a = 19.948 Å, b = 28.534 Å and c = 5.304 Å (Zon et al., CrystEngComm, 2011; COD 7215311). The relaxed volume is 4.5% smaller. In the measured cell, the relaxed fractional coordinates put every atom but H within 0.16 Å of its measured place, and every H within 0.27 Å. A measured place of H is often rough, above all where it was found with X-rays, which hardly see H and put it too near the atom that it is bonded to.", "Measured: volume 9.93 Å³/atom (295 K, diffraction)."], "notes_on_the_results": {"notes": ["DFT reaches this structure both by itself and after a learned potential has taken the relaxation's first steps. No distortion of lower symmetry was looked for, except any that an order of spins or orbitals brings, so the crystal may be unstable against one.", "The strongest bonds, judged by their lengths, form separate C₆H₆PO₅N groups, and the shortest contact between those is H–O at 1.51 Å. Between atoms other than H it is O–O at 2.52 Å.", "No moments survive from a start with parallel spins.", "The band gap is direct, at the zone-boundary point k = (1, 1, 0). The valence bands are as high at a point near k = (1, 1, 0.38), to within 0.01 eV. Here k is in the reciprocal axes of the conventional cell."]}, "run_times": {"relaxation_and_ground_state": ["The learned potential PET-MAD, first guess at the structure, which DFT may not use (76 atoms): 32 s on 4 vCPUs (AMD EPYC).", "r²SCAN+rVV10 single point, 2 runs (76 atoms, 20 k-points, spin-polarised): 29 to 56 s each on 16 vCPUs (Intel Xeon).", "r²SCAN+rVV10 relaxation, 4 runs (76 atoms): from 12 s (10 k-points, 3 steps) to 64 s (20 k-points, 13 steps) on 16 vCPUs, summing to 2.0 min.", "r²SCAN+rVV10 single point with band energies, 3 runs (76 atoms, 20 k-points): from 12 s (bands at 15 k-points) to 69 s (bands at 57 k-points) on 16 vCPUs, summing to 1.9 min.", "Together these used 88 vCPU-minutes."]}}